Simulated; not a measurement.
{"formula": "CdInPuCl6", "space_group": "P-31c", "property": "relaxed structure and formation energy", "method": {"name": "r²SCAN+U (U = 1 eV on Pu)", "program": "dft", "known_error": "On 18 oxides and halides of Np and Pu in our tests, each left out of the fit of its elements' energies, it missed measured formation enthalpies by 0.04 eV per atom on average, but, partly against estimated enthalpies, it put some halides 0.05 to 0.27 too low."}, "notes": ["A learned potential took the relaxation's first steps, and DFT finished it. No distortion of lower symmetry was looked for, except any that an order of spins or orbitals brings, so the crystal may be unstable against one.", "The values with spin–orbit coupling rest on a further run, with no atom moved and the spins started along c. All the others leave it out.", "The hull is built from a list of measured and predicted phases of these elements, in the same method. Most of those were relaxed by a learned potential and then loosely by DFT, which in a few left the potential's cell as it was.", "The energies of the metals with a U, and of O₂, F₂ and Cl₂, each have a shift that is fitted to measured formation enthalpies.", "The density takes Pu's mass number as 244.", "The formation energy is relative to hcp Cd, tetragonal In, Pu's fitted energy and Cl₂'s fitted energy.", "Our list of phases has no other structure of this formula, so none was compared.", "The moments on plutonium are the spins alone, without the orbital moment, which opposes the spin and is usually as large or larger. The real moments on plutonium, and their order, may be quite different, or they may vanish. With five 5f electrons plutonium's real moment is about 1 μB at most, and with six it is zero, so a larger spin here doesn't mean a larger real moment.", "Plutonium has no stable isotope, so this crystal is radioactive.", "The formation energy isn't corrected for spin–orbit coupling.", "In our tests on NpO₂ and PuO₂, the gap in r²SCAN+U was 0.9 to 1.4 eV too narrow (against the measured gaps in McCleskey et al., J. Appl. Phys. 113, 013515, 2013).", "With spin–orbit coupling a gap in r²SCAN+U is usually too narrow, so it needn't be nearer the real one than the gap without.", "r²SCAN+U can choose the wrong magnetic order, or give one to a crystal that really has none."], "caution": "Some of these results are doubtful; see the notes after them.", "values": {"formation_energy_eV_per_atom": -1.731, "energy_above_hull_meV_per_atom": 38, "band_gap_eV": 1.99, "gap_is_direct": false, "least_direct_gap_eV": 2.0, "density_g_per_cm3": 3.92, "volume_Å3_per_atom": 32.16, "magnetic_order": "ferromagnetic", "kind_of_order_is_decided_in_this_method": false, "net_moment_μB_per_formula_unit": 5.0, "band_gap_with_spin_orbit_eV": 1.85, "dimensions_of_bonding": 3, "is_polar": false, "nearest_neighbours_Å": {"Cd–Cl": 2.65, "Pu–Cl": 2.74, "In–Cl": 3.19}, "neighbours": {"Cd": "6 Cl at 2.65 Å [CdCl₆ octahedron, angles 84 to 95°]", "In": "6 Cl at 3.19 Å [InCl₆ octahedron]", "Pu": "6 Cl at 2.74 Å [PuCl₆ octahedron, angles 81 to 95°]", "Cl": "1 Cd at 2.65 Å, 1 Pu at 2.74 Å and 1 In at 3.19 Å"}, "lowest_mixture_of_other_formulas": [{"formula": "In2PuCl5", "space_group": "Pnma", "share_of_atoms": 0.444, "formation_energy_eV_per_atom": -1.728, "structure_is_from": "Alexandria"}, {"formula": "CdCl2", "space_group": "R-3m", "share_of_atoms": 0.333, "formation_energy_eV_per_atom": -1.362, "structure_is_from": "the Materials Project"}, {"formula": "PuCl3", "space_group": "P6_3/m", "share_of_atoms": 0.222, "formation_energy_eV_per_atom": -2.461, "structure_is_from": "the Materials Project"}], "energy_above_that_mixture_meV_per_atom": 38}, "structure": {"cell": {"a": 7.016, "c": 13.581}, "sites": [["Cd", "2c", "1/3", "2/3", 0.25], ["In", "2b", 0, 0, 0], ["Pu", "2d", "2/3", "1/3", 0.25], ["Cl", "12i", 0.0106, 0.3726, 0.1385]], "relaxed_in": "r²SCAN+U (U = 1 eV on Pu)", "before_relaxation": {"source": "a calculated one from the Alexandria database", "space_group": "P-31c", "cell": {"a": 7.082, "c": 13.645}, "sites": [["Cd", "2c", "1/3", "2/3", 0.25], ["In", "2b", 0, 0, 0], ["Pu", "2d", "2/3", "1/3", 0.25], ["Cl", "12i", 0.0067, 0.3707, 0.1397]]}}, "notes_on_the_results": {"notes": ["Through its 6 Cl, Cd shares edges with 3 Pu, and corners with 6 In. Through its 6 Cl, In shares corners with 6 Cd and 6 Pu. Through its 6 Cl, Pu shares edges with 3 Cd, and corners with 6 In.", "The magnetic order is undecided, since the lowest states are too close to rank with confidence. The spins lie 7.0 Å or more apart and hardly couple, so they would be paramagnetic at all but the lowest temperatures.", "An order of the f orbitals strains the crystal by up to 0.3% and shifts atoms by up to 0.02 Å, which is averaged out in the structure that is given.", "Occupations of the f shells' natural orbitals, out of 1 for each spin, with U = 1 eV on Pu: Pu, majority 1.00, 0.99 × 4, 0.07, 0.06 and minority 0.04 × 2, 0.03, 0.01 × 3, 0.00. These 5f orbitals are found without spin–orbit coupling, which would mix them, so the real states are combinations of them.", "The electrons with a U may settle in several states, and this is the lowest that a search found in this cell. The orbitals with a U have less symmetry than the starting structure, and the atoms were free to follow.", "The band gap is indirect, from a point near k = (0.33, 0.28, 0.33) to M. Both edges of the gap belong to the majority spin. The least direct gap within one spin lies at a point near k = (0.32, 0.32, 0.35). Here k is in the reciprocal axes of the conventional cell."]}, "run_times": {"relaxation_and_ground_state": ["The learned potential PET-OMat, first guess at the structure, which DFT may not use (18 atoms): 7 s on 4 vCPUs (AMD EPYC).", "r²SCAN+U single point, 10 runs (18 atoms, spin-polarised): from 39 s (8 k-points, light settings) to 9.4 min (32 k-points) on 4 vCPUs (Intel Xeon), summing to 36 min.", "r²SCAN+U single point, 11 runs (spin-polarised): from 27 s (18 atoms, 24 k-points, light settings) to 3.5 min (18 atoms, 32 k-points) on 16 vCPUs, summing to 13 min.", "r²SCAN+U search for the lowest filling of the orbitals, 3 runs (18 atoms, spin-polarised, light settings): from 39 s (4 k-points) to 15 min (2×2×2 k-mesh) on 4 vCPUs (Intel Xeon), summing to 23 min.", "r²SCAN+U single point, with its SCF unconverged (18 atoms, 32 k-points, spin-polarised): 13 min on 4 vCPUs (Intel Xeon).", "r²SCAN+U relaxation, 5 runs (18 atoms, spin-polarised): from 1.9 min (16 k-points, 3 steps) to 13 min (16 k-points, 11 steps) on 16 vCPUs (Intel Xeon), summing to 32 min.", "r²SCAN+U single point with band energies, 3 runs (18 atoms, spin-polarised): from 41 s (12 k-points, bands at 14 k-points) to 2.8 min (75 k-points, bands at 57 k-points) on 16 vCPUs (Intel Xeon), summing to 5.5 min.", "r²SCAN+U+SOC single point with band energies, 2 runs (18 atoms, 12 k-points): 8.3 min (bands at 14 k-points) and 32 min (with a search for the band edges over many further k-points) on 16 vCPUs (Intel Xeon).", "Together these used 29 vCPU-hours."]}}